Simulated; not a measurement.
{"formula": "CaRuPd2Ga4", "space_group": "R-3m", "property": "orbital make-up of the electronic states", "method": {"name": "r²SCAN, with Löwdin's projections of the states", "program": "our DFT code", "known_error": "In our tests on 61 crystals, our DFT code and VASP agreed within 0.05 eV on a centre and 1 point on a share nine times in ten, but another choice of orbitals often changes a share by 10 to 60% of itself, and typically moves a centre by 0.1 eV, or by 0.3 for an early metal's d and 0.7 for a metal's p."}, "notes": ["Our DFT code projects the states on free atoms' orbitals, made orthogonal by Löwdin's method, and our own script averages over energy, so counts and shares are approximate.", "A shell's centre is the mean energy of the middle 80% of its filled states, over all its element's atoms, and its marks are the means around their 10% and 90% points. Its count includes its share of the bonds, so a formally empty shell has one too.", "Energies are from the Fermi level, and states are counted down to −12 eV, or −17 for Ga 4s and Ga 4p. A shell may have gaps between its marks, so its centre is a mean and needn't be a level. Weight in a distant band can pull a mark far out, and the centre too.", "Densities of states are of both spins, and are converged to about 5%, except beside narrow peaks and in dips. Those at the Fermi level are averaged over about 0.1 eV, so beside a steep edge they take in its tail.", "The rest of the states lies in shells that aren't named, such as most elements' outer s, or in no orbital, as between the atoms. Most metals' empty p shells aren't projected on, so their neighbours' counts and shares take in part of that weight.", "The empty d shell of Ca is projected on for the shares, and not for the counts.", "The d shell of Ca is wide enough to take in part of the neighbours' states, so its weight at the Fermi level can be too high."], "values": {"filled_shells": {"Ru 4d": {"electrons_per_atom": 7.6, "centre_eV": -2.49, "lower_mark_eV": -5.6, "upper_mark_eV": -1.0}, "Pd 4d": {"electrons_per_atom": 9.3, "centre_eV": -3.81, "lower_mark_eV": -5.6, "upper_mark_eV": -2.1}, "Ga 4s": {"electrons_per_atom": 1.2, "centre_eV": -6.81, "lower_mark_eV": -9.4, "upper_mark_eV": -2.0}, "Ga 4p": {"electrons_per_atom": 2.2, "centre_eV": -3.47, "lower_mark_eV": -7.8, "upper_mark_eV": -0.7}}, "states_at_the_fermi_level_per_eV_per_atom": 0.31, "mean_states_per_eV_per_atom_in_ranges_from_the_fermi_level": {"−1.5 to 0 eV": 0.44, "−0.3 to 0 eV": 0.33, "0 to 0.3 eV": 0.47, "0 to 1.5 eV": 0.4}, "shares_at_the_fermi_level_percent": {"Ga 4p": 40, "Ru 4d": 23, "Pd 4d": 14, "Ca 3d": 12, "Ga 4s": 5, "the rest": 6}, "states_at_the_fermi_level_per_eV_per_atom_of_its_element": {"Ca 3d": 0.29, "Ru 4d": 0.56, "Pd 4d": 0.17, "Ga 4s": 0.032, "Ga 4p": 0.25}}, "structure": {"cell": {"a": 4.216, "c": 27.046}, "sites": [["Ca", "3a", 0, 0, 0], ["Ru", "3b", 0, 0, 0.5], ["Pd", "6c", 0, 0, 0.2344], ["Ga", "6c", 0, 0, 0.1348], ["Ga", "6c", 0, 0, 0.4037]], "relaxed_in": "r²SCAN", "starting_structure": "a calculated one from the Alexandria database"}, "ground_state": {"method": "r²SCAN", "program": "our DFT code", "energy_above_hull_meV_per_atom": 96, "magnetic_order": "none"}, "notes_on_the_results": {"notes": ["Within 1.5 eV of the Fermi level the density of states, per eV and atom and averaged over about 0.1 eV, is highest (0.66) at −1.10 eV. Within 1.5 eV of the Fermi level it is lowest (0.25) at −0.70 eV."]}, "run_times": {"this_property": ["Our DFT code, r²SCAN single point with density of states, 2 runs (8 atoms, 10×10×10 k-mesh, 18×18×18 k-mesh for the density of states): 36 to 37 s each on 16 vCPUs (AMD EPYC).", "Of these, the runs added for the analysis of the shells (methods run: r²SCAN) used 9.9 vCPU-minutes.", "Of these, the runs added for the analysis of the Fermi level (methods run: r²SCAN) used 9.6 vCPU-minutes.", "A calculation may also rest on runs that weren't added for it."]}}